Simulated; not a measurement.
{"formula": "AgIn5Se8", "space_group": "P-42m", "property": "phonon spectrum", "method": {"name": "harmonic phonons by finite displacements in r²SCAN+rVV10", "program": "The DFT code for the forces and phonopy 4.13 for the interpolation, with our own scripts for the force constants and sums", "known_error": "In our tests of r²SCAN on insulators without moments, the highest optical frequency at Γ, without any longitudinal shift, was typically 1.3% from the measured one (91 crystals) and the entropy at 298 K 1.2% (62), with nine in ten within about 6 and 4%, but one soft polar mode was 30% too low."}, "notes": ["The force constants are from frozen waves at 6 distinct wavevectors, on a superlattice that is at least 11 Å across.", "The LO–TO splitting is from Born charges and ε∞ found by perturbation theory with r²SCAN.", "The optical frequencies at Γ are without the shift of the longitudinal modes.", "The sums over the modes are given whether or not the crystal survives to each temperature, and leave out anharmonicity and thermal expansion.", "An instability between the calculated wavevectors could be missed, as could a weak one to a uniform strain.", "The Debye temperature is that of a Debye spectrum with the same mean frequency, and can lie far from the usual one, which rests on the sound waves.", "The dispersion's lines are in the reciprocal axes of the conventional cell, and run from Γ up to the wave that doubles the primitive cell. A point with * is interpolated, which is least sure for the lowest branches, and can make a real mode imaginary. At ζ = 0 the longitudinal modes have their shift for that direction.", "The remaining notes are on the crystal's structure and ground state.", "A real form can lie above another if it is made at high pressure or temperature. DFT can also misrank two forms, as r²SCAN puts rutile above anatase, and hcp Co above bcc.", "r²SCAN+rVV10 puts Cu's and Ag's filled d levels too high, so such a compound's gap is typically 0.6 to 1.1 eV too narrow, and can close."], "values": {"has_imaginary_modes": false, "highest_frequency_cm-1": 239, "optical_frequencies_at_gamma_cm-1": [33, 33, 41, 41, 44, 52, 58, 58, 62, 62, 79, 79, 81, 81, 89, 129, 135, 138, 138, 156, 156, 170, 170, 172, 179, 179, 183, 184, 198, 205, 205, 212, 212, 214, 219, 220, 220, 225, 235], "highest_longitudinal_frequency_at_gamma_cm-1": 237, "frequencies_at_zone_boundary_cm-1": {"Z": [21, 21, 27, 27, 34, 37, 39, 39, 56, 57, 58, 58, 58, 80, 80, 81, 81, 92, 129, 136, 138, 138, 156, 157, 170, 170, 172, 179, 179, 181, 183, 203, 205, 205, 212, 212, 220, 220, 221, 224, 234, 234], "M": [25, 25, 31, 33, 33, 36, 39, 39, 43, 54, 60, 60, 61, 61, 79, 84, 90, 106, 133, 133, 144, 150, 161, 161, 165, 168, 170, 175, 179, 179, 193, 194, 204, 204, 210, 213, 213, 217, 218, 219, 234, 234], "A": [27, 27, 34, 35, 38, 38, 39, 41, 42, 56, 56, 58, 62, 62, 77, 82, 87, 111, 133, 133, 142, 151, 163, 163, 164, 168, 170, 174, 176, 176, 194, 194, 206, 206, 210, 213, 213, 217, 218, 218, 233, 233], "X": [32, 36, 38, 39, 47, 48, 53, 60, 60, 64, 66, 71, 73, 73, 78, 79, 80, 92, 122, 134, 139, 140, 157, 157, 157, 162, 175, 175, 176, 187, 195, 197, 203, 206, 207, 209, 212, 215, 226, 227, 236, 236], "R": [32, 36, 38, 41, 48, 50, 54, 56, 64, 66, 69, 70, 71, 73, 75, 77, 82, 92, 121, 134, 137, 143, 156, 156, 159, 162, 175, 175, 177, 187, 196, 197, 202, 203, 208, 210, 213, 214, 227, 228, 234, 235]}, "dispersion_cm-1": {"(ζ, 0, 0)": {"ζ = 0": [0, 0, 0, 33, 33, 41, 41, 44, 52, 58, 58, 62, 62, 79, 79, 81, 81, 89, 129, 135, 138, 142, 155, 156, 170, 172, 175, 179, 182, 183, 184, 198, 205, 208, 212, 214, 215, 219, 220, 225, 235, 237], "ζ = 1/4*": [24, 27, 36, 40, 40, 43, 52, 54, 55, 56, 59, 62, 69, 72, 79, 80, 82, 91, 126, 135, 137, 141, 156, 157, 165, 166, 173, 178, 178, 188, 191, 193, 206, 208, 210, 211, 212, 223, 224, 225, 230, 237], "ζ = 1/2": [32, 36, 38, 39, 47, 48, 53, 60, 60, 64, 66, 71, 73, 73, 78, 79, 80, 92, 122, 134, 139, 140, 157, 157, 157, 162, 175, 175, 176, 187, 195, 197, 203, 206, 207, 209, 212, 215, 226, 227, 236, 236]}, "(ζ, ζ, 0)": {"ζ = 0": [0, 0, 0, 33, 33, 41, 41, 44, 52, 58, 58, 62, 62, 79, 79, 81, 81, 89, 129, 135, 138, 142, 155, 156, 170, 172, 175, 179, 182, 183, 184, 198, 205, 208, 212, 214, 215, 219, 220, 225, 235, 237], "ζ = 1/4*": [24, 35, 36, 37, 41, 44, 48, 49, 55, 61, 62, 65, 66, 72, 72, 76, 87, 98, 126, 135, 139, 143, 156, 160, 160, 170, 170, 172, 183, 186, 191, 196, 206, 206, 210, 212, 214, 219, 219, 224, 230, 239], "ζ = 1/2": [25, 25, 31, 33, 33, 36, 39, 39, 43, 54, 60, 60, 61, 61, 79, 84, 90, 106, 133, 133, 144, 150, 161, 161, 165, 168, 170, 175, 179, 179, 193, 194, 204, 204, 210, 213, 213, 217, 218, 219, 234, 234]}, "(0, 0, ζ)": {"ζ = 0": [0, 0, 0, 33, 33, 41, 41, 46, 52, 58, 58, 62, 62, 79, 79, 81, 81, 92, 129, 135, 138, 138, 155, 156, 170, 170, 172, 179, 179, 183, 184, 202, 205, 205, 212, 212, 219, 220, 220, 225, 234, 235], "ζ = 1/4*": [13, 13, 19, 31, 31, 40, 40, 44, 53, 58, 58, 59, 61, 79, 79, 81, 81, 92, 129, 136, 138, 138, 156, 157, 170, 170, 172, 179, 179, 182, 183, 203, 205, 205, 212, 212, 220, 220, 220, 224, 234, 235], "ζ = 1/2": [21, 21, 27, 27, 34, 37, 39, 39, 56, 57, 58, 58, 58, 80, 80, 81, 81, 92, 129, 136, 138, 138, 156, 157, 170, 170, 172, 179, 179, 181, 183, 203, 205, 205, 212, 212, 220, 220, 221, 224, 234, 234]}}, "density_of_states": {"bin_width_cm-1": 20, "percent_of_modes": [0, 9, 14, 13, 5, 1, 7, 8, 11, 8, 14, 9]}, "mean_frequency_cm-1": 131, "mean_frequency_by_element_cm-1": {"Ag": 73, "In": 122, "Se": 143}, "debye_temperature_of_the_mean_frequency_K": 251, "widest_gap_cm-1": 10, "branch_groups": [{"branches": 18, "range_cm-1": [0, 111], "kinetic_energy_percent": {"In": 47, "Se": 42, "Ag": 11}}, {"branches": 24, "range_cm-1": [121, 239], "kinetic_energy_percent": {"Se": 68, "In": 28}}], "zero_point_energy_meV_per_atom": 24.3, "vibrational_free_energy_meV_per_atom": {"50 K": 23, "100 K": 16, "200 K": -11, "298 K": -49, "600 K": -209, "1000 K": -481}, "vibrational_entropy_J_per_K_mol_atoms": {"50 K": 7.9, "100 K": 17.9, "200 K": 32.3, "298 K": 41.7, "600 K": 58.7, "1000 K": 71.4}, "isochoric_heat_capacity_J_per_K_mol_atoms": {"50 K": 10.7, "100 K": 18.2, "200 K": 22.8, "298 K": 23.9, "600 K": 24.7, "1000 K": 24.8}, "isochoric_specific_heat_at_298_K_J_per_g_K": 0.255, "mean_on_site_force_constant_N_per_m": {"Ag": 50, "In": 138, "Se": 115}, "rms_displacement_along_one_axis_at_298_K_Å": {"Ag": 0.19, "In": 0.124, "Se": 0.126}, "rms_displacement_along_one_axis_at_0_K_Å": {"Ag": 0.057, "In": 0.043, "Se": 0.047}, "rms_displacement_by_axis_at_298_K_Å": {"Ag": {"c": 0.198, "perpendicular to c": 0.186}, "In": {"c": 0.129, "perpendicular to c": 0.121}, "Se": {"c": 0.122, "perpendicular to c": 0.127}}}, "structure": {"cell": {"a": 5.799, "c": 11.761}, "sites": [["Ag", "1a", 0, 0, 0], ["In", "1b", 0.5, 0.5, 0.5], ["In", "4m", 0, 0.5, 0.2453], ["Se", "4n", 0.225, 0.225, 0.3883], ["Se", "4n", 0.2754, 0.2754, 0.8836]], "relaxed_in": "r²SCAN+rVV10", "starting_structure": "a measured one from the Crystallography Open Database"}, "ground_state": {"method": "r²SCAN+rVV10", "program": "dft", "energy_above_hull_meV_per_atom": 6, "magnetic_order": "none"}, "notes_on_the_results": {"notes": ["The zone's boundary is listed only where a wave doubles the cell. The softest mode there has 47% of its kinetic energy on In and 45% on Se, and moves the atoms mostly perpendicular to c.", "The remaining notes are on the crystal's structure and ground state.", "The crystal lies 6 meV per atom above another structure of this formula, one built by analogy with a form of AgIn₅S₈, in space group F-43m."]}, "run_times": {"this_property": ["r²SCAN+rVV10 single point (14 atoms, 128 k-points): 45 s on 4 vCPUs (AMD EPYC).", "r²SCAN+rVV10 single point, 57 runs: from 29 s (14 atoms, 128 k-points) to 92 s (28 atoms, 64 k-points) on 16 vCPUs (AMD EPYC), summing to 56 min.", "r²SCAN DFPT permittivity and Born charges with their ground state (14 atoms, 100 k-points, 405-point k-mesh for the density and further k-points of its own for the field's response): 3.0 min on 16 vCPUs (AMD EPYC).", "phonopy, phonon spectrum and thermal properties from given force constants (14 atoms): 2 s on 4 vCPUs (AMD EPYC).", "phonopy, phonon density of states from given force constants (14 atoms): 2 s on 4 vCPUs (AMD EPYC).", "phonopy, phonon dispersion from given force constants (14 atoms): 2 s on 4 vCPUs (AMD EPYC).", "Together these used 16 vCPU-hours."]}}